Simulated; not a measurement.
{"material": "P-6m2 MoP(10-11) on I4/mmm Pt₂Si(112)", "family": "joints between two conductors", "design": {"substrate": "Pt2Si", "film": "MoP", "fit": 1}, "method": "One abrupt interface between two stoichiometric slabs in vacuum, at 0 K, with the film strained to the substrate. Indices are on the axes of each space group's standard setting. Each crystal was relaxed beforehand in r²SCAN+rVV10 in VASP. The learned potential PET-MAD ranked its faces and endings, and with D3 chose the arrangement, and but for magnetic metals and some other magnets set the film's thinning and inner displacements and each slab's far face, which DFT holds as they are. r²SCAN+rVV10 in our DFT code (PAW, 480 eV, dipole correction) relaxed up to 6 Å on each side of the interface, and the same atoms of each slab alone, for up to three pairs of endings. The values are those of the pair with the highest work of separation less the cost of its two cuts, which is the potential's less what the bare slabs gain in DFT.", "check_against_measurements": {"summary": "The works were compared with published values for 30 pairs. The 6 pairs of solid elements, whose values rest on estimated surface energies, were 0.27 J/m² off (root mean square), but the 24 of a metal on a carbide, nitride or boride, mostly measured as liquid drops and then raised by 28% (the median by which the solid metals' calculated surface energies exceed their liquids' measured surface tensions), were 1.3 J/m² too high on average, and their differences hardly beat predicting none (1.15 against 1.26 J/m²). The work functions of 41 faces, nearly all of elements, were 0.31 eV off, and 0.11 eV too low on average. Works between other compounds, and the distance, are unchecked. About a fifth of the library was added after this comparison: most of its magnets, ordered alloys and semimetals, every crystal of over 24 atoms, and those with Pr, Nd or a noble gas.", "properties": {"work of separation": {"bar": "missed, with an error in a change of 1.18 J/m², against a bar of 0.45 and 1.44 for predicting no change", "least_change_taken_as_resolved": "1.45 J/m²"}, "contact potential": {"bar": "missed, with an error in a change of 0.41 eV, against a bar of 0.30 and 0.82 for predicting no change", "least_change_taken_as_resolved": "0.45 eV"}}}, "warnings": ["Nothing tests how far the two crystals would react in time, or whether this interface could be grown. Other faces, endings or oxygen contents can give very different values."], "substrate": {"formula": "Pt2Si", "space_group": "I4/mmm", "lattice_lengths_A": [3.938, 3.938, 5.954], "face": "(112)", "cells_in_the_ending": 1, "outer_planes_before_relaxing": "Pt₂Si, Pt₂Si at 2.0 Å", "on_the_relaxed_bare_face": "each element's outermost atom lies at a depth of 0.0 Å for Si and 0.1 Å for Pt", "bare_work_function_eV": 5.32}, "film": {"formula": "MoP", "space_group": "P-6m2", "lattice_lengths_A": [3.229, 3.229, 3.18], "face": "(10-11)", "cells_in_the_ending": 1, "outer_planes_before_relaxing": "Mo, P at 0.4 Å, Mo at 2.1 Å, P at 2.5 Å", "on_the_relaxed_bare_face": "each element's outermost atom lies at a depth of 0.0 Å for Mo and 0.0 Å for P", "note": "The lattice lengths are the unstrained crystal's, and the bare levels the strained film's.", "bare_work_function_eV": 4.3}, "fit": "7 cells of MoP(10-11) on 4 of Pt₂Si(112), with [10-1-2] along [11-1], in 90.8 Å² and 156 atoms; the film is strained by −1.5% and −3.7% in the plane and +1.6% along its normal", "values": {"work_of_separation_J_per_m2": 3.29, "shortest_distance_across_A": 2.39, "contact_potential_eV": -1.02}, "standard_errors": {}, "definitions": {"work_of_separation_J_per_m2": "The energy to part the interface into two relaxed slabs, with the film still strained.", "shortest_distance_across_A": "The shortest distance between an atom of the substrate and one of the film.", "contact_potential_eV": "The film's work function less the substrate's, on the bare faces that join."}, "search": ["the learned potential PET-MAD, with D3's dispersion, relaxed 32 placings, and has a work of separation of 3.36 J/m² for this one", "Pt₂Si ends, before relaxing and in one cell of its face, in Pt₂Si, Pt₂Si at 2.0 Å", "MoP ends, before relaxing and in one cell of its face, in Mo, P at 0.4 Å, Mo at 2.1 Å, P at 2.5 Å"], "other_endings": [], "bonding": "shortest distance across 2.39 Å (P–Pt, the film's atom first); contacts within 1.17 times their covalent radii and 0.7 Å of both atoms' shortest: P–Pt 8.8 per nm² at 2.39–2.63 Å, Mo–Si 6.6 per nm² at 2.42–2.75 Å, Mo–Pt 15.4 per nm² at 2.94–3.18 Å", "structure": {"cell_A": [[-8.153, 0.0, 0.0], [-4.076, -11.138, 0.0], [0.0, 0.0, 38.4]], "symbols": "Pt Pt Si Pt Pt Si Pt Pt Si Pt Pt Si Pt Pt Si Pt Pt Si Pt Pt Si Pt Pt Si Pt Pt Si Pt Pt Si Pt Pt Si Pt Pt Si Pt Pt Si Pt Pt Si Pt Pt Si Pt Pt Si Pt Pt Si Pt Pt Si Pt Pt Si Pt Pt Si Pt Pt Si Pt Pt Si Pt Pt Si Pt Pt Si P Mo P Mo P Mo P Mo P Mo P Mo P Mo P Mo P Mo P Mo P Mo P Mo P Mo P Mo P Mo P Mo P Mo P Mo P Mo P Mo P Mo P Mo P Mo P Mo P Mo P Mo P Mo P Mo P Mo P Mo P Mo P Mo P Mo P Mo P Mo P Mo P Mo P Mo P Mo P Mo P Mo P Mo", "substrate_atoms": 72, "positions_from_the_learned_potential_A": [[-7.78, -4.14, 7.72], [-7.78, -1.43, 7.72], [-5.74, -2.78, 7.6], [-5.75, -1.38, 9.68], [-5.75, -4.18, 9.67], [-7.79, -5.57, 9.61], [-7.82, -4.18, 11.67], [-7.82, -1.39, 11.67], [-5.78, -2.78, 11.66], [-5.78, -1.39, 13.67], [-5.78, -4.18, 13.67], [-7.83, -5.57, 13.65], [-7.84, -4.14, 15.61], [-7.84, -1.43, 15.61], [-5.77, -2.79, 15.71], [-5.81, -1.42, 17.72], [-5.81, -4.16, 17.73], [-7.86, -5.5, 17.5], [-3.7, -4.14, 7.72], [-3.7, -1.43, 7.72], [-1.66, -2.78, 7.6], [-1.67, -1.38, 9.68], [-1.67, -4.18, 9.67], [-3.71, -5.57, 9.61], [-3.74, -4.18, 11.67], [-3.74, -1.39, 11.67], [-1.71, -2.78, 11.66], [-1.74, -1.4, 13.69], [-1.74, -4.18, 13.69], [-3.76, -5.57, 13.7], [-3.76, -4.2, 15.74], [-3.76, -1.38, 15.74], [-1.76, -2.78, 15.75], [-1.7, -1.42, 17.76], [-1.71, -4.15, 17.76], [-3.82, -5.69, 17.76], [-7.78, -9.71, 7.72], [-7.78, -6.99, 7.72], [-5.74, -8.35, 7.6], [-5.75, -6.95, 9.68], [-5.75, -9.75, 9.67], [-7.79, -11.13, 9.61], [-7.82, -9.75, 11.67], [-7.82, -6.96, 11.67], [-5.78, -8.35, 11.66], [-5.78, -6.96, 13.68], [-5.81, -9.75, 13.68], [-3.75, -0.0, 13.7], [-7.86, -9.74, 15.72], [-7.85, -6.98, 15.63], [-5.82, -8.37, 15.72], [-5.91, -7.0, 17.73], [-5.77, -9.75, 17.75], [-7.89, -11.03, 17.77], [-3.7, -9.71, 7.72], [-3.7, -6.99, 7.72], [-9.82, -8.35, 7.6], [-9.83, -6.95, 9.68], [-9.82, -9.75, 9.67], [-11.87, -11.13, 9.61], [-3.74, -9.75, 11.67], [-3.74, -6.96, 11.67], [-9.86, -8.35, 11.66], [-9.88, -6.96, 13.68], [-9.86, -9.75, 13.68], [-11.91, -11.14, 13.65], [-3.77, -9.73, 15.63], [-3.79, -6.97, 15.72], [-9.89, -8.34, 15.72], [-9.85, -6.95, 17.74], [-9.98, -9.7, 17.73], [-7.86, -0.07, 17.49], [-10.66, -10.75, 30.8], [-8.32, -10.75, 30.25], [-8.96, -9.16, 28.6], [-10.71, -10.75, 28.22], [-11.3, -9.16, 26.48], [-8.97, -9.16, 26.11], [-9.57, -10.75, 24.35], [-11.31, -9.15, 24.0], [-7.83, -9.18, 22.21], [-9.59, -10.75, 21.86], [-10.24, -9.13, 20.06], [-3.82, -7.53, 19.79], [-2.51, -1.21, 30.8], [-8.32, -1.21, 30.25], [-4.88, -10.75, 28.6], [-2.56, -1.21, 28.22], [-7.23, -10.75, 26.48], [-4.9, -10.75, 26.11], [-1.42, -1.21, 24.35], [-7.24, -10.75, 24.0], [-11.91, -10.76, 22.28], [-1.41, -1.21, 21.9], [-6.16, -10.75, 20.15], [-7.89, -9.2, 19.79], [-6.59, -2.8, 30.8], [-4.24, -2.8, 30.25], [-4.88, -1.21, 28.6], [-6.64, -2.8, 28.22], [-7.23, -1.21, 26.48], [-4.9, -1.21, 26.11], [-5.49, -2.8, 24.35], [-7.23, -1.22, 24.0], [-3.75, -1.2, 22.25], [-5.5, -2.8, 21.88], [-6.17, -1.22, 20.09], [-11.98, -10.7, 19.87], [-2.51, -4.39, 30.8], [-8.32, -4.39, 30.25], [-8.96, -2.8, 28.6], [-2.56, -4.39, 28.22], [-3.15, -2.8, 26.48], [-8.97, -2.8, 26.11], [-9.57, -4.39, 24.35], [-3.16, -2.8, 24.0], [-7.84, -2.8, 22.18], [-9.57, -4.39, 21.9], [-2.05, -2.8, 20.0], [-3.79, -1.24, 19.87], [-6.59, -5.98, 30.8], [-4.24, -5.98, 30.25], [-4.88, -4.39, 28.6], [-6.64, -5.98, 28.22], [-7.23, -4.39, 26.48], [-4.9, -4.39, 26.11], [-5.5, -5.98, 24.35], [-7.23, -4.38, 24.0], [-3.75, -4.39, 22.25], [-5.51, -5.98, 21.87], [-6.17, -4.38, 20.1], [-7.9, -2.8, 19.76], [-10.66, -7.57, 30.8], [-8.32, -7.57, 30.25], [-8.96, -5.98, 28.6], [-10.71, -7.57, 28.22], [-3.15, -5.98, 26.48], [-8.97, -5.98, 26.11], [-9.57, -7.57, 24.36], [-3.16, -5.98, 24.0], [-7.83, -5.98, 22.28], [-9.57, -7.58, 21.9], [-10.23, -5.99, 20.14], [-3.78, -4.36, 19.87], [-6.59, -9.16, 30.8], [-4.24, -9.16, 30.25], [-4.88, -7.57, 28.6], [-6.64, -9.16, 28.22], [-7.23, -7.57, 26.48], [-4.9, -7.57, 26.11], [-5.49, -9.16, 24.36], [-7.24, -7.58, 24.0], [-3.76, -7.56, 22.2], [-5.5, -9.16, 21.9], [-6.16, -7.61, 20.06], [-7.9, -6.04, 19.87]], "relaxed_positions_A": [[-7.78, -4.14, 7.72], [-7.78, -1.43, 7.72], [-5.74, -2.78, 7.6], [-5.75, -1.38, 9.68], [-5.75, -4.18, 9.67], [-7.79, -5.57, 9.61], [-7.82, -4.18, 11.67], [-7.82, -1.39, 11.67], [-5.78, -2.78, 11.66], [-5.78, -1.39, 13.68], [-5.78, -4.18, 13.68], [-7.83, -5.57, 13.65], [-7.85, -4.14, 15.61], [-7.85, -1.43, 15.6], [-5.76, -2.78, 15.72], [-5.85, -1.41, 17.73], [-5.84, -4.16, 17.73], [-7.88, -5.49, 17.49], [-3.7, -4.14, 7.72], [-3.7, -1.43, 7.72], [-1.66, -2.78, 7.6], [-1.67, -1.38, 9.68], [-1.67, -4.18, 9.67], [-3.71, -5.57, 9.61], [-3.74, -4.18, 11.67], [-3.74, -1.39, 11.67], [-1.71, -2.78, 11.66], [-1.73, -1.39, 13.68], [-1.74, -4.18, 13.68], [-3.76, -5.56, 13.69], [-3.77, -4.2, 15.73], [-3.77, -1.37, 15.73], [-1.78, -2.78, 15.73], [-1.72, -1.41, 17.74], [-1.72, -4.14, 17.74], [-3.85, -5.67, 17.75], [-7.78, -9.71, 7.72], [-7.78, -6.99, 7.72], [-5.74, -8.35, 7.6], [-5.75, -6.95, 9.68], [-5.75, -9.75, 9.67], [-7.79, -11.13, 9.61], [-7.82, -9.75, 11.67], [-7.82, -6.96, 11.67], [-5.78, -8.35, 11.66], [-5.78, -6.96, 13.68], [-5.82, -9.75, 13.68], [-3.76, -0.0, 13.69], [-7.87, -9.73, 15.72], [-7.85, -6.97, 15.63], [-5.82, -8.37, 15.73], [-5.92, -7.01, 17.75], [-5.79, -9.77, 17.74], [-7.93, -11.04, 17.75], [-3.7, -9.71, 7.72], [-3.7, -6.99, 7.72], [-9.82, -8.35, 7.6], [-9.83, -6.95, 9.68], [-9.82, -9.75, 9.67], [-11.87, -11.13, 9.61], [-3.74, -9.75, 11.67], [-3.74, -6.96, 11.67], [-9.86, -8.35, 11.66], [-9.89, -6.96, 13.68], [-9.86, -9.74, 13.68], [-11.91, -11.13, 13.64], [-3.77, -9.73, 15.62], [-3.79, -6.97, 15.71], [-9.89, -8.33, 15.73], [-9.86, -6.93, 17.74], [-9.99, -9.7, 17.75], [-7.88, -0.06, 17.48], [-10.71, -10.75, 30.82], [-8.36, -10.76, 30.27], [-9.0, -9.16, 28.63], [-10.76, -10.75, 28.25], [-11.35, -9.16, 26.5], [-9.02, -9.16, 26.14], [-9.59, -10.76, 24.36], [-11.33, -9.15, 24.02], [-7.8, -9.17, 22.22], [-9.56, -10.74, 21.86], [-10.21, -9.13, 20.06], [-3.77, -7.52, 19.78], [-2.55, -1.21, 30.82], [-8.36, -1.21, 30.27], [-4.93, -10.76, 28.63], [-2.6, -1.21, 28.25], [-7.27, -10.76, 26.5], [-4.94, -10.75, 26.14], [-1.43, -1.21, 24.36], [-7.25, -10.75, 24.01], [-11.89, -10.77, 22.3], [-1.4, -1.22, 21.88], [-6.12, -10.75, 20.15], [-7.85, -9.2, 19.78], [-6.63, -2.8, 30.82], [-4.29, -2.8, 30.27], [-4.93, -1.21, 28.63], [-6.68, -2.8, 28.25], [-7.27, -1.21, 26.5], [-4.94, -1.21, 26.14], [-5.5, -2.8, 24.36], [-7.25, -1.23, 24.02], [-3.73, -1.2, 22.26], [-5.48, -2.79, 21.87], [-6.14, -1.21, 20.11], [-11.95, -10.69, 19.84], [-2.55, -4.39, 30.82], [-8.36, -4.39, 30.27], [-9.0, -2.8, 28.63], [-2.6, -4.39, 28.25], [-3.19, -2.8, 26.5], [-9.02, -2.8, 26.14], [-9.58, -4.39, 24.36], [-3.17, -2.8, 24.02], [-7.8, -2.8, 22.2], [-9.55, -4.37, 21.88], [-2.02, -2.79, 19.92], [-3.76, -1.24, 19.85], [-6.63, -5.98, 30.82], [-4.29, -5.98, 30.27], [-4.93, -4.39, 28.63], [-6.68, -5.98, 28.25], [-7.27, -4.39, 26.5], [-4.94, -4.39, 26.14], [-5.51, -5.98, 24.36], [-7.25, -4.37, 24.02], [-3.73, -4.39, 22.26], [-5.49, -5.99, 21.86], [-6.14, -4.39, 20.11], [-7.85, -2.8, 19.75], [-10.71, -7.57, 30.82], [-8.36, -7.57, 30.27], [-9.0, -5.98, 28.63], [-10.76, -7.57, 28.25], [-3.19, -5.98, 26.5], [-9.02, -5.98, 26.14], [-9.58, -7.57, 24.37], [-3.17, -5.99, 24.01], [-7.82, -5.96, 22.3], [-9.55, -7.58, 21.89], [-10.2, -5.97, 20.15], [-3.76, -4.34, 19.85], [-6.63, -9.16, 30.82], [-4.29, -9.16, 30.27], [-4.93, -7.57, 28.63], [-6.68, -9.16, 28.25], [-7.27, -7.57, 26.5], [-4.94, -7.57, 26.14], [-5.5, -9.16, 24.37], [-7.25, -7.58, 24.02], [-3.73, -7.56, 22.22], [-5.47, -9.15, 21.89], [-6.13, -7.6, 20.05], [-7.87, -6.04, 19.84]], "largest_force_eV_per_A": 0.046}, "run_times": ["structure search with the learned potential PET-MAD and D3 (156 atoms): 273 s on 16 vCPUs (AMD EPYC).", "r²SCAN+rVV10 relaxation of a slab in our DFT code, 3 runs (72 to 156 atoms): 59 to 740 s each on 16 vCPUs (Intel Xeon).", "r²SCAN+rVV10 single point of a slab in our DFT code, 3 runs (72 to 156 atoms): 107 to 671 s each on 16 vCPUs (Intel Xeon)."]}